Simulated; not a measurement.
{"formula": "Cs2YbMgAs2", "space_group": "P-4m2", "property": "relaxed structure and formation energy", "method": {"name": "r²SCAN+rVV10", "program": "dft", "known_error": "On compounds with a large volume per atom in our tests, it missed measured formation enthalpies by 0.06 eV per atom and volumes by 1.7% on average. Its competing phases and elements may have used any of our builds. Put on one zero, their energies agreed within 0.13 meV per atom in nine of ten, but about one magnetic run in fifty ended in another state."}, "notes": ["A learned potential took the relaxation's first steps, and DFT finished it. No distortion of lower symmetry was looked for, except any that an order of spins or orbitals brings, so the crystal may be unstable against one.", "The hull is built from a list of measured and predicted phases of these elements, in the same method. Most of those were relaxed by a learned potential and then loosely by DFT, which in a few left the potential's cell as it was.", "The formation energy is relative to bcc Cs, fcc Yb, hcp Mg and grey As.", "Our list of phases has no other structure of this formula, so none was compared.", "r²SCAN binds trivalent Yb too weakly, by about 0.6 eV for each Yb atom beyond its usual error, and divalent YbCl₂ by 0.4, in our tests against measurement."], "caution": "Some of these results are doubtful; see the notes after them.", "structure": {"cell": {"a": 4.831, "c": 8.41}, "sites": [["Cs", "2g", 0, 0.5, 0.3674], ["Yb", "1a", 0, 0, 0], ["Mg", "1b", 0.5, 0.5, 0], ["As", "2g", 0, 0.5, 0.8248]], "relaxed_in": "r²SCAN+rVV10", "before_relaxation": {"source": "a calculated one from the Open Quantum Materials Database", "space_group": "P-4m2", "cell": {"a": 4.935, "c": 8.508}, "sites": [["Cs", "2g", 0, 0.5, 0.3596], ["Yb", "1a", 0, 0, 0], ["Mg", "1b", 0.5, 0.5, 0], ["As", "2g", 0, 0.5, 0.8231]]}}, "values": {"formation_energy_eV_per_atom": -0.96, "energy_above_hull_meV_per_atom": 0, "cohesive_energy_eV_per_atom": 2.92, "band_gap_eV": 0.06, "gap_is_direct": false, "least_direct_gap_eV": 0.09, "density_g_per_cm3": 5.19, "volume_Å3_per_atom": 32.71, "magnetic_order": "none", "formation_energy_with_spin_orbit_eV_per_atom": -0.954, "band_gap_with_spin_orbit_eV": 0.0, "states_at_fermi_level_with_spin_orbit_per_eV_per_atom": null, "dimensions_of_bonding": 3, "is_polar": false, "nearest_neighbours_Å": {"Mg–As": 2.83, "Yb–As": 2.83, "Cs–As": 3.78}, "neighbours": {"Cs": "5 As (4 at 3.78 and 1 at 3.85 Å) [distorted CsAs₅ square pyramid; 1 more As at 4.56 Å]", "Yb": "4 As at 2.83 Å and 4 Mg at 3.42 Å [YbAs₄ tetrahedron, angles 106 to 117°]", "Mg": "4 As at 2.83 Å and 4 Yb at 3.42 Å [MgAs₄ tetrahedron, angles 106 to 117°]", "As": "2 Yb at 2.83 Å, 2 Mg at 2.83 Å and 5 Cs (4 at 3.78 and 1 at 3.85 Å)"}, "shortest_distances_of_other_pairs_Å": {"Cs–Yb": 3.92, "Cs–Mg": 3.92}, "lowest_mixture_of_other_formulas": [{"formula": "CsMgAs", "space_group": "P4/nmm", "share_of_atoms": 0.5, "formation_energy_eV_per_atom": -0.858, "structure_is_by_analogy": true}, {"formula": "Yb4As3", "space_group": "I-43d", "share_of_atoms": 0.292, "formation_energy_eV_per_atom": -1.538, "structure_is_from": "the Materials Project"}, {"formula": "Cs3As", "space_group": "P6_3cm", "share_of_atoms": 0.167, "formation_energy_eV_per_atom": -0.464, "structure_is_from": "the Materials Project"}, {"formula": "Cs", "share_of_atoms": 0.042}], "energy_above_that_mixture_meV_per_atom": -5}, "notes_on_the_results": {"notes": ["The values with spin–orbit coupling rest on a further run, with no atom moved. All the others leave it out. The states vary steeply with energy near the Fermi level, so their average can be far from the density at that level itself.", "With a gap as narrow as this crystal's, r²SCAN+rVV10 can put the wrong valley lowest, as it does in Ge.", "Through its 4 As, Yb shares edges with 4 Mg, and corners with 4 Yb (Yb–As–Yb 117°). Through its 4 As, Mg shares edges with 4 Yb, and corners with 4 Mg (Mg–As–Mg 117°). That count leaves out Cs.", "No moments survive from a start with parallel spins.", "The band gap is indirect, from a point near k = (0.2, 0.2, 0) to Γ. The least direct gap lies at Γ. r²SCAN puts ytterbium's filled 4f states too high, so the real gap may be much wider than r²SCAN's. Here k is in the reciprocal axes of the conventional cell.", "With spin–orbit coupling it has no gap, as the valence and conduction bands touch."]}, "run_times": {"relaxation_and_ground_state": ["The learned potential PET-MAD, first guess at the structure, which DFT may not use (6 atoms): 11 s on 4 vCPUs (AMD EPYC).", "r²SCAN+rVV10 single point, 4 runs (6 atoms): from 14 s (150 k-points, light settings) to 29 s (432 k-points) on 4 vCPUs (Intel Xeon), summing to 80 s.", "r²SCAN+rVV10 relaxation, 2 runs (6 atoms): 24 s (192 k-points, 2 steps) and 28 s (100 k-points, 6 steps) on 4 vCPUs (Intel Xeon).", "r²SCAN+rVV10 single point (6 atoms, 150 k-points, spin-polarised, light settings): 46 s on 4 vCPUs (Intel Xeon).", "r²SCAN+rVV10 single point with band energies (6 atoms, 216 k-points, bands at 122 k-points): 15 s on 16 vCPUs (Intel Xeon).", "r²SCAN+rVV10 single point with band energies (6 atoms, 216 k-points, bands at 10 k-points): 13 s on 4 vCPUs (Intel Xeon).", "r²SCAN+rVV10+SOC single point with band energies (6 atoms, 128 k-points, bands at 13 k-points): 25 s on 16 vCPUs (Intel Xeon).", "r²SCAN+rVV10+SOC single point with density of states (6 atoms, 108 k-points, 864-point k-mesh for the density of states): 47 s on 16 vCPUs (Intel Xeon).", "Together these used 37 vCPU-minutes."]}}